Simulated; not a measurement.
{"formula": "NbAuAl", "space_group": "P6_3/mmc", "property": "magnetic moments under pressure", "method": {"name": "r²SCAN, from cells of slightly less and more volume with the shape and atoms relaxed, at 0 K", "program": "dft", "known_error": "In our tests of r²SCAN on three strongly magnetic metals, the net moment's fall with pressure was within 12% of the measured one in two of them, but three times too small in YFe₂, and in 29 crystals whose d ln m/d ln V was 1 or more, another meta-GGA found no magnetic order in half, and typically differed by a factor of two in the rest."}, "notes": ["The values leave out spin–orbit coupling."], "caution": "The crystal's structure or ground state is in some doubt; see the notes after the results.", "structure": {"cell": {"a": 4.437, "c": 5.878}, "sites": [["Nb", "2a", 0, 0, 0], ["Au", "2c", "1/3", "2/3", 0.25], ["Al", "2d", "1/3", "2/3", 0.75]], "relaxed_in": "r²SCAN", "starting_structure": "a calculated one from the Alexandria database"}, "values": {"log_moment_slope_with_log_volume": null, "hydrostatic_bulk_modulus_GPa": 161}, "ground_state": {"method": "r²SCAN", "program": "dft", "energy_above_hull_meV_per_atom": 80, "magnetic_order": "antiferromagnetic", "kind_of_order_is_decided_in_this_method": false}, "notes_on_the_results": {"notes": ["With 2% less and more volume (steps of 0.02 in ln V), and the shape and atoms relaxed, in the same magnetic order, the pressure changes by +3.34 and −3.10 GPa, which is a bulk modulus of 161 GPa. Each 1% of volume changes a by 0.28% and c by 0.44%.", "The moments are lost when squeezed, so no slope is given. From the squeezed cell to the stretched one, the integral of the spin density's size is 0.000, 0.140 and 0.185 μB per atom.", "The remaining notes are on the crystal's structure and ground state.", "The magnetic order is undecided, since the lowest states are too close to rank with confidence. Only some starts reach its moments, and DFT often gives such a metal moments that the real one lacks, so this one's may not be real."]}, "run_times": {"this_property": ["r²SCAN relaxation in a fixed cell, 7 runs (12 atoms, 450 k-points, spin-polarised): from 39 s (1 step) to 1.9 min (3 steps) on 16 vCPUs (Intel Xeon), summing to 9.1 min."]}}